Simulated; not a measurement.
{"formula": "BaAu2SnSeS3", "space_group": "P1", "property": "Raman spectrum", "method": {"name": "harmonic modes at Γ, from force constants by displacements in r²SCAN+rVV10, and Born charges and Raman tensors by perturbation theory in r²SCAN, with Placzek's formula for a powder's areas at 532 nm and 300 K, off resonance", "program": "The DFT code, with our own scripts for the modes, their symmetries and their areas", "known_error": "In our tests on 40 insulators, half of 110 measured Raman lines were met within 1.4%, and nine in ten within 7%; the line of largest area was the one that is measured strongest in 8 of 10 crystals (whose spectra we took from memory), and no efficiency was set against a measured one."}, "notes": ["Strongest means of largest area. Widths aren't calculated, and a narrow line may stand taller.", "Only a few kinds of bond are examined in naming a mode's motion, so it may also stretch others.", "Stability away from Γ wasn't calculated.", "The values leave out spin–orbit coupling."], "caution": "Some of these results are doubtful; see the notes after them.", "values": {"lines_allowed_by_symmetry": 21, "strongest_line_cm-1": 53, "strongest_line_percent_of_area": 20, "strongest_line_efficiency_1e-9_per_cm_per_sr": 3400, "total_efficiency_1e-9_per_cm_per_sr": 17000, "lines": [{"frequency_cm-1": 36, "symmetry": "A", "area_percent_of_strongest": null, "kinetic_energy_and_motion": "Ba 65%, Au 16%"}, {"frequency_cm-1": 39, "symmetry": "A", "area_percent_of_strongest": null, "kinetic_energy_and_motion": "Ba 57%, Au 26%"}, {"frequency_cm-1": 53, "symmetry": "A", "area_percent_of_strongest": 100, "kinetic_energy_and_motion": "Au 85%"}, {"frequency_cm-1": 62, "symmetry": "A", "area_percent_of_strongest": 10, "kinetic_energy_and_motion": "Au 47%, Ba 31%"}, {"frequency_cm-1": 64, "symmetry": "A", "area_percent_of_strongest": 17, "kinetic_energy_and_motion": "Sn 34%, Au 30%, Ba 18%"}, {"frequency_cm-1": 70, "symmetry": "A", "area_percent_of_strongest": 14, "kinetic_energy_and_motion": "Au 75%"}, {"frequency_cm-1": 79, "symmetry": "A", "area_percent_of_strongest": 14, "kinetic_energy_and_motion": "Au 99%"}, {"frequency_cm-1": 97, "symmetry": "A", "area_percent_of_strongest": 2, "kinetic_energy_and_motion": "Sn 45%, Ba 28%"}, {"frequency_cm-1": 109, "symmetry": "A", "area_percent_of_strongest": 6, "kinetic_energy_and_motion": "Sn 61%, Au 18%"}, {"frequency_cm-1": 116, "symmetry": "A", "area_percent_of_strongest": 2, "kinetic_energy_and_motion": "Se 65%, Ba 25%"}, {"frequency_cm-1": 143, "symmetry": "A", "area_percent_of_strongest": 1, "kinetic_energy_and_motion": "S 91%"}, {"frequency_cm-1": 159, "symmetry": "A", "area_percent_of_strongest": 5, "kinetic_energy_and_motion": "S 89%"}, {"frequency_cm-1": 176, "symmetry": "A", "area_percent_of_strongest": 3, "kinetic_energy_and_motion": "S 89%"}, {"frequency_cm-1": 207, "symmetry": "A", "area_percent_of_strongest": 32, "kinetic_energy_and_motion": "Se 76%, Au 19%"}, {"frequency_cm-1": 223, "symmetry": "A", "area_percent_of_strongest": 91, "kinetic_energy_and_motion": "Se 63%, Sn 31%"}, {"frequency_cm-1": 298, "symmetry": "A", "area_percent_of_strongest": 78, "kinetic_energy_and_motion": "S 97%; stretches Au–S"}, {"frequency_cm-1": 307, "symmetry": "A", "area_percent_of_strongest": 31, "kinetic_energy_and_motion": "S 83%; stretches Au–S"}, {"frequency_cm-1": 312, "symmetry": "A", "area_percent_of_strongest": 17, "kinetic_energy_and_motion": "S 84%; stretches Au–S"}, {"frequency_cm-1": 323, "symmetry": "A", "area_percent_of_strongest": 48, "kinetic_energy_and_motion": "S 89%; stretches Au–S and Sn–S"}, {"frequency_cm-1": 333, "symmetry": "A", "area_percent_of_strongest": 10, "kinetic_energy_and_motion": "S 81%, Sn 17%; stretches Sn–S"}, {"frequency_cm-1": 337, "symmetry": "A", "area_percent_of_strongest": 12, "kinetic_energy_and_motion": "S 82%; stretches Sn–S"}], "optical_modes_by_where_symmetry_allows_them": {"Raman and infrared": "21A"}, "mean_electronic_permittivity": 6.58}, "structure": {"cell": {"a": 6.552, "b": 6.53, "c": 6.57, "alpha": 119.42, "beta": 102.71, "gamma": 105.9}, "sites": [["Ba", "1a", 0, 0, 0], ["Au", "1a", 0.3228, 0.504, 0.8239], ["Au", "1a", 0.6934, 0.4989, 0.1655], ["Sn", "1a", 0.5023, 0.0072, 0.497], ["Se", "1a", 0.5038, 0.6004, 0.4594], ["S", "1a", 0.1531, 0.0456, 0.5383], ["S", "1a", 0.496, 0.9617, 0.1053], ["S", "1a", 0.8568, 0.3851, 0.8709]], "relaxed_in": "r²SCAN+rVV10", "starting_structure": "a calculated one from the Open Quantum Materials Database"}, "ground_state": {"method": "r²SCAN+rVV10", "program": "dft", "energy_above_hull_meV_per_atom": 32, "magnetic_order": "none"}, "notes_on_the_results": {"notes": ["Its lines under 50 cm⁻¹ aren't counted among the strongest, in the shares or in the efficiencies. They lie close to the laser's own line, and their areas go nearly as the inverse square of an unsure frequency. As calculated, and in percent of the strongest line above 50 cm⁻¹, those areas are 13 at 36 and 6 at 39 cm⁻¹.", "The line at 223 cm⁻¹ is 91% as strong as the strongest, so a small error could make them change places.", "In the vibration at 53 cm⁻¹, with the largest move of an atom taken as 0.1 Å, the first-order changes of length include −0.04 to +0.04 Å for Ba–S (3.28 to 3.52 Å long, and changing most at 3.49) and −0.02 to +0.01 Å for Ba–Se (3.34 to 3.50 Å long).", "For the three strongest lines above 50 cm⁻¹, the sites with at least 15% of the kinetic energy are: Au2 (53%) and Au1 (32%) in the A line at 53 cm⁻¹; Se (63%) and Sn (31%) in the A line at 223 cm⁻¹; S1 (49%) and S2 (43%) in the A line at 298 cm⁻¹. An element's sites are numbered in the structure's order.", "With a least direct gap of only 1.23 eV in r²SCAN+rVV10, the Raman strengths are rough, and in our test a gap of 1.2 eV gave ZnO the wrong strongest line. They grow fast as a gap narrows, so any error in the gap shows in them, and a laser of 2.33 eV that is near the real gap, or above it, gives other strengths, by resonance.", "Polar modes are given at their transverse frequencies, with only the Raman area that is scattered within about 15 cm⁻¹ of those. Their longitudinal and oblique waves scatter at other frequencies, up to 348 cm⁻¹, and are left out of the lines, the total and the shares.", "The remaining notes are on the crystal's structure and ground state.", "At its size, the gap in r²SCAN+rVV10 is typically 20 to 40% too narrow, by our tests, and can be under half the real one."]}, "run_times": {"this_property": ["r²SCAN+rVV10 finite-difference Γ-point phonons with their ground state (8 atoms, 5×5×5 k-mesh): 3.0 min on 16 vCPUs (AMD EPYC).", "r²SCAN DFPT permittivity and Born charges with their ground state (8 atoms, 5×5×5 k-mesh, further k-points of its own for the field's response): 49 s on 16 vCPUs (AMD EPYC).", "r²SCAN DFPT Raman tensors and χ⁽²⁾ with their ground state (8 atoms, 4×4×4 k-mesh, 6×6×6 k-mesh for the density and further k-points of its own for the field's response): 4.1 min on 16 vCPUs (AMD EPYC).", "Together these used 2.1 vCPU-hours."]}}